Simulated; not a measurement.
{"formula": "Ba4ZrTi3O12", "space_group": "R-3m", "property": "electronic permittivity and Born charges", "method": {"name": "HSE06 perturbation theory, with the ions held, on the structure from r²SCAN", "program": "dft", "known_error": "In our tests of HSE06 on 19 crystals without moments, the electronic permittivity was typically 2% from the measured one, and at worst 35% too low."}, "notes": ["The indices and the reflectance, at normal incidence, hold well below the gap and above the vibrations, and the polarisability is by Clausius and Mossotti's relation. A single permittivity is a mean over directions, and the single index and the reflectance follow from the mean electronic permittivity. The principal indices are listed lowest first, and the birefringence is their spread.", "Tensors have x along a and y in the plane of a and b, and a Born tensor is that of the atom at its site's listed position, with a row for each direction of the field. An element's sites are numbered in the structure's order.", "The remaining notes are on the crystal's structure and ground state.", "The gap in r²SCAN is typically 20 to 30% too narrow, by our tests."], "caution": "Some of these results are doubtful; see the notes after them.", "structure": {"cell": {"a": 5.836, "c": 28.728}, "sites": [["Ba", "6c", 0, 0, 0.1321], ["Ba", "6c", 0, 0, 0.28], ["Zr", "3a", 0, 0, 0], ["Ti", "3b", 0, 0, 0.5], ["Ti", "6c", 0, 0, 0.4076], ["O", "18h", 0.1496, 0.8504, 0.4568], ["O", "18h", 0.1633, 0.8367, 0.6249]], "relaxed_in": "r²SCAN", "starting_structure": "a calculated one from the Open Quantum Materials Database"}, "values": {"electronic_permittivity": 4.41, "refractive_index": 2.1, "principal_refractive_indices": [2.078, 2.078, 2.145], "birefringence": 0.067, "reflectance_below_the_gap": 0.126, "electronic_polarisability_Å3_per_formula_unit": 35.9, "electronic_permittivity_tensor": [[4.32, 0, 0], [0, 4.32, 0], [0, 0, 4.6]], "born_charges_e": [{"site": "Ba1", "mean": 2.81, "tensor": [[3.0, 0, 0], [0, 3.0, 0], [0, 0, 2.41]]}, {"site": "Ba2", "mean": 2.86, "tensor": [[2.91, 0, 0], [0, 2.91, 0], [0, 0, 2.78]]}, {"site": "Zr", "mean": 6.78, "tensor": [[6.79, 0, 0], [0, 6.79, 0], [0, 0, 6.76]]}, {"site": "Ti1", "mean": 4.78, "tensor": [[3.75, 0, 0], [0, 3.75, 0], [0, 0, 6.85]]}, {"site": "Ti2", "mean": 5.31, "tensor": [[5.01, 0, 0], [0, 5.01, 0], [0, 0, 5.92]]}, {"site": "O1", "mean": -2.61, "tensor": [[-2.66, 0.52, 0.19], [0.52, -2.05, -0.11], [0.19, -0.11, -3.12]]}, {"site": "O2", "mean": -2.97, "tensor": [[-3.65, 1.07, -1.37], [1.07, -2.42, 0.79], [-1.5, 0.87, -2.85]]}]}, "ground_state": {"method": "r²SCAN", "program": "dft", "energy_above_hull_meV_per_atom": 25, "magnetic_order": "none"}, "notes_on_the_results": {"notes": ["The structure's stability wasn't tested in HSE06. In r²SCAN a vibration at Γ is imaginary, at 22i cm⁻¹."]}, "run_times": {"this_property": ["HSE06 single point (20 atoms, 25 k-points): 17 s on 16 vCPUs (AMD EPYC).", "HSE06 DFPT permittivity and Born charges with their ground state (20 atoms, 25 k-points): 4.4 min on 16 vCPUs (AMD EPYC).", "Together these used 75 vCPU-minutes."]}}